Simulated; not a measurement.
{"material": "amorphous SiO₂/largely crystalline HfO₂ with an oxide layer of 75% Po and 25% Ga", "family": "dipole layers between amorphous silica and largely crystalline hafnia", "design": {"dopant": "Po", "codopant": "Ga", "share": 25}, "added_cations_1e14_per_cm2": {"Ga": 1.81, "Po": 5.44}, "method": "Learned potentials made this structure. NEP89 quenched the two films, and PET-MAD relaxed them, and then, with every mass set to 25 u, melted the middle of the stack at 5000 K, held it at 3200 K for 4.5 ps, cooled it to 1400 K in 9 ps and then to 100 K, and relaxed it. r²SCAN at 500 eV (PAW, Γ point, dipole correction) then relaxed it for up to 12 steps, towards 0.12 eV/Å. Atoms tagged 0 stayed where the potentials put them, and those tagged 2 moved as one body. The undoped stacks' and crystalline oxides' values were calculated beforehand in the DFT code, with the same PAW files. A threshold shift is the vacuum step of a blank, which is the same stack with a layer of HfO₂, less this stack's.", "check_against_measurements": "This method missed its check: for six elements, differences between mean shifts were 0.32 V off, where 0.25 was allowed and predicting no change gives 0.44. That supports a large change's direction, and not its size. The other quantities are unchecked. No measured shift was compared for Ga. No measured shift was compared for Po.", "limits": "There is no silicon channel, gate metal or fixed charge, and the layer was put at the interface by hand. The potentials have no explicit long-range electrostatics. PET-MAD's energies favour large dipoles more than r²SCAN's do, so it probably exaggerates differences between layers. The slab's free faces can set its gap. The melt's height is fixed by an assumed volume for each oxide, which the added thickness mostly repeats.", "note": "This is one small glass. Its step scatters from glass to glass by 0.6 to 1.2 V, depending on the layer, so only the mean of many is a prediction. A state's shares are as the DFT code divides it among the atoms, and another division would give other shares.", "zero_of_the_shifts": "The blank only adds HfO₂ to HfO₂, which should shift nothing, yet its vacuum step lies 0.26 ± 0.05 V from that of the stack with no layer, for an unknown cause. So the zero of these shifts is unsure by about that much, and those from the blank were mostly more negative than the measured ones.", "threshold_shift_of_all_cells_V": {"mean": -0.705, "standard_error": 0.066, "cells": 123, "mean_from_the_stack_with_no_layer": -0.446}, "r2SCAN": {"vacuum_step_hafnia_less_silica_eV": -1.201, "slab_gap_eV": 2.626, "highest_filled_state_shares": {"O": 0.95, "Si": 0.0, "Hf": 0.05, "Ga": 0.0, "Po": 0.0}, "lowest_empty_state_shares": {"O": 0.47, "Si": 0.03, "Hf": 0.03, "Ga": 0.0, "Po": 0.47}, "threshold_shift_V": -0.657, "largest_force_left_eV_per_angstrom": 0.222, "dopants": {"Ga": {"effective_coordination_number": 3.9, "oxygen_bond_angstrom": 1.847, "share_of_its_oxygens_on_Si": 0.38, "share_of_its_oxygens_on_Hf": 0.75}, "Po": {"effective_coordination_number": 3.77, "oxygen_bond_angstrom": 2.096, "share_of_its_oxygens_on_Si": 0.38, "share_of_its_oxygens_on_Hf": 0.57}}, "Si_O_Si_bridges": 38, "oxygens_on_one_Si": 21, "O_O_bonds": 0}, "structure_from_the_learned_potentials": {"cell_angstrom": [10.5, 10.5, 29.0], "elements": "O O Si O Si O O O O O Si Si O O O O O O O Si O O Si O O O O O Si O O O O Si O Si O Si O O Si O O O Si O O O Si O Si Si Si Si Si O O O O O O O O O Si Si Si Si O Si O Si Hf O O O Hf Hf O O O O O O Hf Hf O O O O O O O O O O O O O O O Hf Hf O O Hf Hf O O Hf Hf O O O Hf O O Hf Hf Hf O Hf O O O O O Hf O O Hf Hf O Hf O O O O Hf Hf O O Hf Hf O O O O O O Ga O O O Po Po O Po Ga O O Po O Po O Po O", "tags": "00010011011110000011101100110101000001010110010010111111110011111000000011221221212122212111122122222211211112222122112211212112221121111212111211111111111111111111111", "positions_angstrom": [[3.497, 2.172, 6.099], [4.709, 10.22, 8.426], [0.591, 2.062, 8.461], [7.434, 2.608, 9.025], [2.102, 1.363, 6.11], [1.678, 7.81, 5.002], [0.863, 2.066, 10.068], [4.083, 2.795, 16.065], [9.574, 1.588, 8.118], [8.646, 0.715, 10.398], [6.986, 4.158, 9.677], [9.602, 5.123, 11.171], [5.678, 3.48, 10.536], [1.025, 2.388, 5.444], [9.637, 4.157, 6.192], [4.038, 8.484, 5.654], [7.383, 0.137, 8.068], [5.687, 0.768, 6.259], [5.282, 8.3, 10.292], [4.522, 2.521, 9.906], [9.706, 6.55, 10.375], [10.448, 8.305, 8.734], [4.167, 8.588, 9.073], [8.443, 4.187, 10.563], [1.365, 6.654, 7.382], [8.922, 6.267, 7.813], [7.783, 7.99, 9.419], [5.519, 4.113, 13.789], [2.509, 8.99, 5.76], [7.391, 7.804, 12.017], [2.26, 10.498, 5.234], [3.107, 3.279, 10.292], [4.19, 7.248, 8.03], [8.236, 1.189, 8.936], [9.948, 6.637, 5.467], [6.011, 10.142, 7.401], [7.526, 5.428, 5.773], [3.281, 6.564, 15.122], [5.747, 3.474, 6.174], [2.932, 9.643, 12.205], [4.978, 2.168, 6.714], [9.238, 5.722, 12.666], [0.583, 4.458, 11.023], [4.911, 2.234, 8.357], [9.001, 5.64, 6.321], [6.473, 4.202, 17.946], [5.216, 6.1, 6.134], [1.629, 1.094, 7.658], [6.628, 0.623, 15.902], [0.963, 3.523, 7.821], [2.154, 8.562, 13.209], [9.191, 7.299, 9.021], [4.542, 6.353, 19.295], [1.616, 3.189, 10.987], [6.756, 7.388, 10.579], [2.52, 0.772, 18.274], [3.033, 5.045, 14.595], [2.586, 8.318, 9.534], [6.573, 4.87, 8.227], [2.074, 9.091, 7.312], [9.748, 9.66, 12.058], [4.504, 1.03, 10.631], [3.301, 7.598, 13.839], [4.714, 1.598, 13.238], [8.883, 0.467, 11.965], [6.244, 4.941, 6.62], [4.938, 7.596, 6.662], [1.471, 7.997, 8.308], [6.199, 8.6, 6.934], [1.042, 6.544, 5.783], [1.518, 5.007, 5.499], [0.704, 3.779, 6.219], [7.783, 0.569, 18.642], [8.127, 7.394, 19.637], [6.247, 6.328, 22.183], [9.747, 3.805, 21.993], [8.023, 6.255, 18.051], [7.997, 5.212, 22.475], [7.992, 9.092, 23.929], [9.409, 9.845, 18.415], [6.247, 3.803, 21.991], [5.58, 9.945, 15.547], [2.746, 6.327, 22.185], [7.339, 0.379, 12.591], [4.496, 5.213, 22.475], [0.995, 10.465, 22.461], [8.0, 6.653, 23.995], [6.288, 1.453, 17.3], [9.746, 1.084, 22.175], [4.879, 5.186, 20.351], [7.73, 10.15, 20.408], [8.021, 4.854, 20.236], [0.649, 10.296, 16.687], [4.494, 9.093, 23.933], [4.496, 6.652, 23.998], [0.631, 5.089, 20.136], [6.244, 9.056, 21.98], [4.494, 3.839, 23.944], [9.746, 6.33, 22.173], [4.494, 1.397, 23.99], [9.747, 9.059, 21.978], [6.247, 7.802, 23.566], [0.438, 0.618, 18.615], [4.199, 0.157, 20.36], [2.746, 9.053, 21.979], [9.291, 8.826, 16.467], [9.835, 3.669, 19.827], [9.385, 4.566, 17.933], [0.984, 7.705, 12.564], [0.995, 5.213, 22.474], [9.747, 7.8, 23.56], [0.997, 3.839, 23.946], [0.996, 1.396, 23.992], [6.335, 9.558, 18.386], [2.746, 7.802, 23.566], [2.745, 1.08, 22.174], [1.858, 2.897, 12.596], [2.968, 9.159, 19.567], [9.746, 2.546, 23.573], [6.246, 2.546, 23.572], [2.07, 6.995, 16.133], [9.478, 7.847, 12.698], [7.995, 3.839, 23.948], [6.569, 5.805, 10.482], [2.744, 3.803, 21.99], [4.793, 6.809, 15.714], [7.962, 5.345, 15.925], [4.494, 10.464, 22.459], [0.991, 6.652, 23.996], [6.246, 1.08, 22.177], [3.571, 3.209, 14.259], [5.477, 8.342, 16.856], [7.996, 1.397, 23.994], [2.95, 1.772, 20.013], [1.351, 10.381, 20.301], [0.99, 2.38, 19.772], [7.655, 2.206, 19.854], [0.995, 9.092, 23.932], [6.389, 3.678, 19.924], [7.996, 10.466, 22.46], [1.566, 9.492, 14.419], [9.843, 7.143, 17.43], [6.602, 8.48, 20.022], [2.746, 2.546, 23.569], [8.08, 0.042, 16.338], [9.493, 1.986, 18.156], [1.528, 7.861, 19.06], [8.149, 3.812, 13.914], [9.6, 1.686, 12.801], [4.509, 2.751, 19.207], [5.175, 2.965, 17.444], [2.062, 1.706, 14.743], [3.387, 5.838, 18.338], [4.414, 7.772, 20.137], [4.869, 10.284, 12.159], [7.195, 5.593, 14.035], [3.745, 8.937, 17.681], [1.316, 6.21, 17.987], [0.501, 2.273, 13.807], [0.011, 3.281, 15.3], [9.231, 8.206, 14.578], [6.758, 2.512, 12.935], [7.513, 7.829, 16.748], [2.517, 0.016, 15.934], [5.885, 6.833, 18.443], [8.775, 3.331, 16.316], [6.832, 1.847, 14.874]]}, "structure_after_r2SCAN": {"cell_angstrom": [10.5, 10.5, 29.0], "elements": "O O Si O Si O O O O O Si Si O O O O O O O Si O O Si O O O O O Si O O O O Si O Si O Si O O Si O O O Si O O O Si O Si Si Si Si Si O O O O O O O O O Si Si Si Si O Si O Si Hf O O O Hf Hf O O O O O O Hf Hf O O O O O O O O O O O O O O O Hf Hf O O Hf Hf O O Hf Hf O O O Hf O O Hf Hf Hf O Hf O O O O O Hf O O Hf Hf O Hf O O O O Hf Hf O O Hf Hf O O O O O O Ga O O O Po Po O Po Ga O O Po O Po O Po O", "tags": "00010011011110000011101100110101000001010110010010111111110011111000000011221221212122212111122122222211211112222122112211212112221121111212111211111111111111111111111", "positions_angstrom": [[3.497, 2.172, 6.099], [4.709, 10.22, 8.426], [0.591, 2.062, 8.461], [7.409, 2.59, 8.99], [2.102, 1.363, 6.11], [1.678, 7.81, 5.002], [0.857, 2.017, 10.06], [4.022, 2.536, 15.976], [9.574, 1.588, 8.118], [8.597, 0.747, 10.411], [6.995, 4.13, 9.651], [9.634, 5.043, 11.128], [5.698, 3.462, 10.535], [1.025, 2.388, 5.444], [9.637, 4.157, 6.192], [4.038, 8.484, 5.654], [7.383, 0.137, 8.068], [5.687, 0.768, 6.259], [5.292, 8.262, 10.264], [4.574, 2.448, 9.919], [9.72, 6.495, 10.357], [10.448, 8.305, 8.734], [4.161, 8.584, 9.058], [8.479, 4.138, 10.485], [1.365, 6.654, 7.382], [8.922, 6.267, 7.813], [7.796, 7.961, 9.428], [5.466, 3.884, 13.669], [2.509, 8.99, 5.76], [7.363, 7.74, 12.013], [2.26, 10.498, 5.234], [3.141, 3.154, 10.333], [4.19, 7.248, 8.03], [8.236, 1.189, 8.936], [9.948, 6.637, 5.467], [6.011, 10.142, 7.401], [7.526, 5.428, 5.773], [3.255, 6.326, 14.935], [5.747, 3.474, 6.174], [3.018, 9.446, 12.064], [4.978, 2.168, 6.714], [9.234, 5.61, 12.62], [0.627, 4.398, 11.014], [4.911, 2.234, 8.357], [9.001, 5.64, 6.321], [6.477, 3.895, 17.773], [5.216, 6.1, 6.134], [1.629, 1.094, 7.658], [6.624, 0.376, 15.716], [0.963, 3.523, 7.821], [2.197, 8.355, 13.017], [9.206, 7.284, 9.018], [4.518, 5.985, 19.06], [1.634, 3.106, 10.982], [6.758, 7.344, 10.562], [2.472, 0.602, 18.022], [2.974, 4.806, 14.451], [2.589, 8.31, 9.526], [6.573, 4.87, 8.227], [2.074, 9.091, 7.312], [9.746, 9.499, 11.844], [4.734, 0.983, 10.679], [3.303, 7.336, 13.633], [4.629, 1.328, 13.266], [8.867, 0.302, 11.926], [6.244, 4.941, 6.62], [4.938, 7.596, 6.662], [1.471, 7.997, 8.308], [6.199, 8.6, 6.934], [1.042, 6.544, 5.783], [1.518, 5.007, 5.499], [0.704, 3.779, 6.219], [7.752, 0.245, 18.467], [8.058, 7.061, 19.411], [6.225, 5.958, 21.977], [9.725, 3.435, 21.788], [7.968, 5.952, 17.806], [7.975, 4.843, 22.27], [7.971, 8.722, 23.723], [9.394, 9.564, 18.26], [6.225, 3.434, 21.786], [5.571, 9.706, 15.331], [2.725, 5.958, 21.979], [7.339, 0.164, 12.552], [4.474, 4.844, 22.269], [0.973, 10.096, 22.255], [7.978, 6.283, 23.79], [6.272, 1.17, 17.133], [9.724, 0.715, 21.969], [4.896, 4.844, 20.125], [7.674, 9.804, 20.2], [8.007, 4.514, 20.071], [0.652, 9.958, 16.519], [4.472, 8.723, 23.727], [4.475, 6.282, 23.792], [0.62, 4.763, 19.883], [6.222, 8.686, 21.774], [4.473, 3.469, 23.738], [9.725, 5.961, 21.968], [4.473, 1.027, 23.784], [9.725, 8.689, 21.772], [6.226, 7.433, 23.36], [0.43, 0.341, 18.415], [4.162, -0.198, 20.135], [2.725, 8.684, 21.773], [9.292, 8.552, 16.342], [9.813, 3.36, 19.64], [9.327, 4.272, 17.742], [1.0, 7.541, 12.368], [0.974, 4.843, 22.268], [9.725, 7.431, 23.354], [0.975, 3.47, 23.74], [0.974, 1.027, 23.786], [6.315, 9.245, 18.176], [2.725, 7.432, 23.36], [2.724, 0.71, 21.968], [1.834, 2.734, 12.57], [2.94, 8.775, 19.409], [9.725, 2.177, 23.367], [6.224, 2.176, 23.366], [2.076, 6.772, 15.966], [9.517, 7.71, 12.572], [7.973, 3.469, 23.742], [6.602, 5.755, 10.493], [2.723, 3.434, 21.784], [4.79, 6.551, 15.488], [7.878, 5.041, 15.71], [4.473, 10.094, 22.254], [0.97, 6.282, 23.79], [6.224, 0.71, 21.971], [3.535, 2.969, 14.177], [5.456, 8.078, 16.644], [7.974, 1.027, 23.788], [2.915, 1.439, 19.84], [1.376, 10.057, 20.065], [0.928, 2.038, 19.622], [7.724, 1.889, 19.659], [0.973, 8.722, 23.726], [6.406, 3.336, 19.751], [7.974, 10.097, 22.254], [1.636, 9.273, 14.237], [9.817, 6.817, 17.224], [6.546, 8.146, 19.816], [2.724, 2.176, 23.364], [8.072, -0.216, 16.15], [9.485, 1.706, 17.875], [1.496, 7.525, 18.847], [8.086, 3.611, 13.561], [9.588, 1.456, 12.825], [4.527, 2.395, 19.076], [5.145, 2.675, 17.315], [2.006, 1.474, 14.706], [3.345, 5.465, 18.13], [4.375, 7.393, 19.929], [4.922, 10.101, 12.128], [7.159, 5.359, 13.864], [3.723, 8.666, 17.493], [1.278, 5.892, 17.771], [0.492, 2.075, 13.764], [-0.052, 3.112, 15.201], [9.321, 8.044, 14.447], [6.664, 2.301, 12.804], [7.491, 7.552, 16.523], [2.506, -0.244, 15.796], [5.823, 6.528, 18.186], [8.742, 3.01, 16.222], [6.841, 1.65, 14.742]]}, "run_times": ["melt and quench of 2 cells with the learned potential PET-MAD, 64 runs (167 atoms): 2,151 to 11,276 s each on 4 vCPUs (AMD EPYC, Intel Xeon).", "r²SCAN relaxation, 127 runs (167 atoms): 520 to 3,984 s each on 16 vCPUs (AMD EPYC, Intel Xeon).", "HSE06 single point, 4 runs (167 atoms): 663 to 1,108 s each on 16 vCPUs (AMD EPYC, Intel Xeon)."]}